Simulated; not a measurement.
{"step": "Hf–O + H₂ → Hf–H + H–O", "site": "one of the stack's own Hf–O bonds", "place": "2.0 Å into the amorphous HfO₂ from interface 1, amorphous In₂O₃ under amorphous HfO₂", "stack": "amorphous HfO₂ on amorphous In₂O₃", "series": ["the reactions of one bond (at Hf141–O197, one of the stack's own Hf–O bonds) in a stack of amorphous HfO₂ on amorphous In₂O₃, by the reagent", "the step X–Y + H₂ → X–H + H–Y (X and Y are the bond's own atoms), at the bonds of one interface in a stack of amorphous HfO₂ on amorphous In₂O₃, at interface 1, amorphous In₂O₃ under amorphous HfO₂"], "model": "The clean cell has 250 atoms and is 11.0 × 11.0 Å in the plane. It repeats 14 Å of amorphous In₂O₃ and 12 Å of amorphous HfO₂, with no vacuum. The periodic stack has 14 Å of amorphous In₂O₃ and 12 Å of amorphous HfO₂, with two abrupt interfaces and no hydrogen. Both glasses were melted and quenched together, with walls to keep their cations from mixing, on the learned potential NEP89, and then annealed on the learned potential PET-MAD, while a restraint kept the layers from polarising along the normal. This one was chosen from 8 that r²SCAN relaxed, by their energies, gaps, built-in fields and odd coordinations. r²SCAN aged it by keeping whichever of 420 local disturbances lowered it without ordering the glass further, and relaxed its atoms and its period at a fixed area. It is one model of many possible local structures.", "method": "Plane-wave PAW DFT in our DFT code, with waves that fade out about a cutoff of 510 eV and end at 561, the one k-point (¼, ¼, ¼) and 0.01 eV of Gaussian smearing. A model of springs sketched routes for this step, with its possible partners and the sides from which they meet. PET-MAD and another learned potential followed those, and proposed 2 routes. The meta-GGA r²SCAN took a single point at each one's top, and relaxed the ends of each, with all atoms free in a fixed lattice. It ran a climbing-image nudged elastic band of five inner images on 1 of them. The screened hybrid HSE06 then relaxed that route's ends and band again. The values in the double range-separated hybrid HISS are single points on HSE06's structures. The values in r²SCAN+rVV10 and the GGA RPBE are single points on r²SCAN's structures. The periodic images of each stage's fitted dipole are removed by this study's own model of layered dielectrics. Every functional's start, top and end were solved with a search for lower electronic states. This is one step at one site of one model, and another mechanism can be lower. The energies have no vibrations, tunnelling or temperature.", "known_errors": "Against 10 measured activation energies of H₂'s reaction with dangling bonds and of the H's loss, with zero-point terms, HSE06 was 0.35 eV off on average (16% of their size). That missed our marks, but beat predicting no change between like cases. The others' mean misses were: HISS 0.36 eV (17%), r²SCAN 0.39 eV (18%). At the Si and Ge of a channel, its barriers counted from H₂ in the gas were on average 0.33 eV too low (21%), and its energies to free an H atom 0.48 eV too high (18%). Some of the measured barriers count from H₂ dissolved in the oxide, which could move that first error by 0.1 eV (6%) either way. Those are all in Si, SiGe, SiC or SiO₂, and no other material's, passivant's or step's energy was checked. In 162 cases drawn at random, a wider search from another seed found a top over 0.1 eV lower in r²SCAN for 11, by up to 1.05 eV (65% of its barrier). In 124 cases, VASP's r²SCAN barrier on the same structures differed by 0.01 eV on average (0.9%).", "notes": ["In HSE06 and r²SCAN an atom over 5 Å away moves by over 0.4 Å between the ends, so the energies may include a change in the stack itself.", "The two paths differ in whether In24–O61, In6–O100 and In42–O81 change, so some of the functionals' spread may come from that."], "conventions": "The reaction energy is the end's less the start's. Each is this route's own local minimum, with the reactants or the products side by side, and their lowest form can lie well under it. Atoms keep their numbers in the clean stack, but for added ones and the site's own H, which follow those, and z runs across the layers. Each near atom is given in one periodic image, so a bond may cross the cell's edge. An IAO charge is an atom's charge in our DFT code's intrinsic atomic orbitals.", "bonds_in_HSE06": {"broken": ["In13–O174", "In24–O61", "Hf138–O227", "Hf139–O224", "Hf141–H252", "Hf157–O181", "Hf166–O197", "H251–H252"], "formed": ["In6–O100", "In13–O90", "In42–O81", "Hf138–O215", "Hf139–O220", "Hf139–O250", "Hf141–H251", "Hf161–H251", "Hf162–O219", "O197–H252"]}, "barrier_eV": {"HSE06": 0.86, "HISS": 0.95, "r²SCAN": 0.83, "r²SCAN+rVV10": 0.82, "RPBE": 0.92}, "reverse_barrier_eV": {"HSE06": 0.57, "HISS": 0.62, "r²SCAN": 0.51, "r²SCAN+rVV10": 0.51, "RPBE": 0.52}, "reaction_energy_eV": {"HSE06": 0.29, "HISS": 0.34, "r²SCAN": 0.32, "r²SCAN+rVV10": 0.3, "RPBE": 0.41}, "eV over the neutral site alone and H₂ in the gas": {"start": {"HSE06": 0.71, "HISS": 0.53, "r²SCAN": 0.73, "r²SCAN+rVV10": 0.61, "RPBE": 1.31}, "top": {"HSE06": 1.57, "HISS": 1.48, "r²SCAN": 1.56, "r²SCAN+rVV10": 1.43, "RPBE": 2.24}, "end": {"HSE06": 1.0, "HISS": 0.87, "r²SCAN": 1.05, "r²SCAN+rVV10": 0.92, "RPBE": 1.72}}, "agreement_of_the_functionals": {"spread_of_the_barrier": "0.13 eV, or 15% of HSE06's barrier", "all_give_the_reaction_energy_one_sign": true}, "paths": {"HSE06": {"distance_along_it_angstrom": [0.0, 1.6, 2.75, 3.74, 5.06, 6.21, 7.4], "uncorrected_energy_eV": [0.0, 0.03, 0.06, 0.07, 0.86, 0.48, 0.29], "lengths_angstrom": {"In6–O100": [2.8, 2.73, 2.59, 2.59, 2.6, 2.57, 2.49], "In13–O90": [2.92, 2.65, 2.27, 2.28, 2.29, 2.29, 2.28], "In13–O174": [2.2, 2.38, 2.94, 2.9, 2.86, 2.85, 2.9], "In24–O61": [2.43, 2.9, 3.02, 3.02, 2.91, 2.88, 2.73], "In42–O81": [2.65, 2.56, 2.41, 2.4, 2.39, 2.37, 2.33], "Hf138–O215": [3.2, 3.13, 2.96, 2.94, 2.94, 2.9, 2.73], "Hf138–O227": [2.73, 2.79, 2.93, 2.95, 2.95, 2.99, 3.15], "Hf139–O220": [3.57, 2.77, 2.54, 2.52, 2.42, 2.36, 2.49], "Hf139–O224": [2.3, 3.3, 3.35, 3.36, 3.43, 3.43, 3.36], "Hf139–O250": [3.04, 2.51, 2.71, 2.69, 2.53, 2.36, 2.38], "Hf141–O197": [1.99, 1.99, 1.98, 1.98, 2.1, 2.12, 2.14], "Hf141–H251": [2.41, 2.44, 2.78, 2.66, 2.05, 1.87, 2.1], "Hf141–H252": [2.34, 2.43, 2.73, 2.53, 2.06, 2.67, 2.77], "Hf157–O181": [2.36, 2.44, 3.08, 3.07, 3.07, 3.12, 3.17], "Hf161–H251": [3.64, 3.81, 3.8, 3.35, 3.57, 3.02, 2.08], "Hf162–O219": [2.9, 2.82, 2.56, 2.58, 2.58, 2.53, 2.5], "Hf166–O197": [2.58, 3.02, 3.14, 3.13, 3.15, 3.16, 3.13], "O197–H252": [2.65, 2.7, 2.63, 2.25, 1.15, 0.99, 0.98], "H251–H252": [0.75, 0.75, 0.75, 0.75, 1.1, 2.48, 3.15]}}, "r²SCAN": {"distance_along_it_angstrom": [0.0, 1.21, 2.51, 3.58, 4.67, 5.79, 6.97], "uncorrected_energy_eV": [0.0, 0.01, -0.01, 0.05, 0.83, 0.51, 0.33], "lengths_angstrom": {"In13–O90": [2.66, 2.37, 2.27, 2.27, 2.27, 2.26, 2.26], "In13–O174": [2.27, 2.59, 2.88, 2.88, 2.87, 2.87, 2.9], "Hf138–O215": [3.11, 3.07, 2.86, 2.8, 2.79, 2.75, 2.62], "Hf138–O227": [2.72, 2.75, 2.9, 2.95, 2.95, 2.99, 3.13], "Hf139–O220": [3.61, 3.14, 2.62, 2.56, 2.44, 2.39, 2.57], "Hf139–O224": [2.31, 3.15, 3.37, 3.38, 3.44, 3.43, 3.34], "Hf139–O250": [2.9, 2.41, 2.53, 2.56, 2.47, 2.33, 2.35], "Hf141–O197": [2.0, 2.0, 1.99, 2.0, 2.12, 2.13, 2.14], "Hf141–H251": [2.39, 2.43, 2.55, 2.64, 2.04, 1.87, 2.07], "Hf141–H252": [2.32, 2.4, 2.55, 2.45, 2.07, 2.67, 2.77], "Hf157–O181": [2.37, 2.41, 3.04, 3.1, 3.09, 3.14, 3.17], "Hf161–H251": [3.63, 3.72, 3.81, 3.43, 3.56, 3.0, 2.08], "Hf162–O219": [2.86, 2.8, 2.56, 2.55, 2.54, 2.5, 2.48], "Hf166–O197": [2.49, 2.85, 3.07, 3.09, 3.13, 3.14, 3.09], "O197–H252": [2.63, 2.68, 2.7, 2.05, 1.14, 0.99, 0.99], "H251–H252": [0.75, 0.75, 0.75, 0.75, 1.13, 2.48, 3.12]}}}, "hydrogen's_vibrations_in_r²SCAN": {"moving_atoms_with_all_others_held": ["H251", "H252"], "harmonic_modes_per_cm": {"start": [448, 457, 570, 769, 892, 4259], "top": ["805i", 786, 944, 1305, 1487, 1872], "end": [854, 889, 944, 1116, 1268, 3157], "H₂ in the gas": [4437]}, "zero_point_energy_to_add_eV": {"barrier": {"H": -0.062, "D": -0.044}, "top_over_H₂_in_the_gas": {"H": 0.12, "D": 0.09}, "reverse_barrier": {"H": -0.114, "D": -0.08}, "reaction_energy": {"H": 0.052, "D": 0.036}}}, "rates": {"about": "Estimates as (kT/h) exp(−barrier/kT), with any zero-point term above, and with no entropy or tunnelling. They are for atoms that already lie as at that end, so the supply of a reactant isn't in them. A barrier under 0.15 eV has none, nor has a path with no top between its ends, or an end that is held or that lies over a dip. The isotope ratio is from the harmonic partition functions of the modes above. An error of 0.1 eV is a factor of 18 at 125 °C, and of 6 at 400 °C.", "forward at 125 °C": {"log10_per_second": {"HSE06": 2.8, "HISS": 1.7, "r²SCAN": 3.2, "r²SCAN+rVV10": 3.3, "RPBE": 2.1}, "spread_in_decades": 1.6, "rate_over_that_with_D_for_every_moving_H": 2.6}, "forward at 400 °C": {"log10_per_second": {"HSE06": 7.2, "HISS": 6.5, "r²SCAN": 7.4, "r²SCAN+rVV10": 7.5, "RPBE": 6.7}, "spread_in_decades": 1.0, "rate_over_that_with_D_for_every_moving_H": 2.2}, "reverse at 125 °C": {"log10_per_second": {"HSE06": 7.1, "HISS": 6.5, "r²SCAN": 7.9, "r²SCAN+rVV10": 7.9, "RPBE": 7.8}, "spread_in_decades": 1.4, "rate_over_that_with_D_for_every_moving_H": 2.8}, "reverse at 400 °C": {"log10_per_second": {"HSE06": 9.7, "HISS": 9.4, "r²SCAN": 10.2, "r²SCAN+rVV10": 10.2, "RPBE": 10.1}, "spread_in_decades": 0.8, "rate_over_that_with_D_for_every_moving_H": 2.0}}, "electrons_in_HSE06": {"gap of amorphous In₂O₃, eV": 2.04, "start": {"iao_charges": {"H251": 0.05, "H252": -0.01, "Hf141": 1.49, "O197": -0.75}, "localised orbitals over the valence edge of amorphous In₂O₃": [{"eV": 0.06, "spin": "both", "filling": 1.0, "largest_shares": {"O197": 0.23, "O183": 0.21, "O129": 0.1, "O190": 0.08}}]}, "top": {"iao_charges": {"H251": -0.26, "H252": 0.27, "Hf141": 1.47, "O197": -0.73}, "localised orbitals over the valence edge of amorphous In₂O₃": [{"eV": 0.79, "spin": "both", "filling": 1.0, "largest_shares": {"H251": 0.39, "O197": 0.16, "H252": 0.07, "O183": 0.06}}]}, "end": {"iao_charges": {"H251": -0.29, "H252": 0.37, "Hf141": 1.5, "O197": -0.74}, "localised orbitals over the valence edge of amorphous In₂O₃": [{"eV": 0.38, "spin": "both", "filling": 1.0, "largest_shares": {"H251": 0.45, "O59": 0.09, "O245": 0.08, "O188": 0.07}}]}}, "ends_in_HSE06": {"start": [{"atom": "H251", "bonds_angstrom": {"H252": 0.75}}, {"atom": "H252", "bonds_angstrom": {"H251": 0.75, "Hf141": 2.338}, "bond_angles_degrees": [86.2]}, {"atom": "Hf141", "bonds_angstrom": {"O197": 1.987, "O183": 2.081, "O245": 2.081, "O201": 2.087, "O250": 2.137, "O188": 2.275, "H252": 2.338}}, {"atom": "O197", "bonds_angstrom": {"Hf141": 1.987, "Hf139": 2.016, "Hf166": 2.581}, "bond_angles_degrees": [92.2, 116.1, 151.6]}], "end": [{"atom": "H251", "bonds_angstrom": {"Hf161": 2.082, "Hf141": 2.101}, "bond_angles_degrees": [111.7]}, {"atom": "H252", "bonds_angstrom": {"O197": 0.983}}, {"atom": "Hf141", "bonds_angstrom": {"O183": 2.022, "O245": 2.046, "H251": 2.101, "O201": 2.122, "O197": 2.141, "O188": 2.243, "O250": 2.314}}, {"atom": "O197", "bonds_angstrom": {"H252": 0.983, "Hf139": 2.09, "Hf141": 2.141}, "bond_angles_degrees": [104.8, 114.0, 119.9]}]}, "near_atoms_in_HSE06_angstrom": {"start": {"H252": [0.1, -0.8, 1.37], "H251": [-0.36, -1.18, 0.92], "O197": [0.94, 0.19, -0.93], "Hf141": [1.8, -1.41, -0.12], "O243": [-1.95, -0.99, -0.29], "O183": [2.22, 0.15, 1.2], "O224": [-1.43, 1.53, -0.47], "Hf139": [-0.78, -0.13, -1.93], "O245": [0.49, -3.01, 0.1], "Hf149": [-2.94, 0.39, 0.8], "O204": [1.03, 2.55, 0.94], "O250": [1.38, -2.27, -2.03], "O59": [0.62, -0.23, 3.17], "Hf134": [1.35, 1.51, 2.61], "Hf145": [-0.33, 3.39, -0.35], "Hf166": [2.79, 1.76, -0.03], "O95": [-2.02, 0.85, 2.65], "O107": [0.5, 0.49, -3.48], "O188": [2.35, -2.62, 1.73], "O68": [1.66, 3.08, -1.43], "O174": [3.55, 1.12, -1.87], "O201": [3.85, -1.76, -0.31], "Hf164": [-1.23, -0.52, 4.07], "In24": [1.82, 2.06, -3.4], "O219": [-2.06, -1.92, 3.09], "Hf161": [1.89, -1.8, 3.7], "Hf150": [1.01, -4.28, 1.49], "O220": [-1.72, -0.79, -5.31], "O193": [0.88, -3.74, 3.55], "O172": [0.19, -1.65, 5.05], "Hf162": [-1.15, -4.52, 3.99], "Hf157": [0.39, 3.59, 5.01], "O61": [1.43, 1.8, -5.78], "In13": [4.92, 2.55, -2.82], "O90": [-4.15, 4.52, -3.78], "O227": [-0.67, -1.77, 7.55], "O181": [1.54, 3.1, 7.01], "O81": [-2.75, -2.98, 7.93], "In6": [4.16, -3.51, 8.77], "Hf138": [0.22, -2.61, 10.0], "O100": [4.24, -1.0, 10.02], "O215": [2.64, -4.66, 9.63], "In42": [-3.53, -2.49, 10.41]}, "top, those over 0.1 Å from the start": {"H252": [0.0, 0.0, 0.0], "H251": [-0.04, -0.67, 0.88], "O197": [0.46, 0.27, -1.02], "Hf141": [1.62, -1.25, -0.16], "O243": [-2.02, -0.9, -0.63], "O183": [2.13, 0.33, 1.02], "O224": [-1.6, 1.79, 0.01], "Hf139": [-0.82, -0.46, -2.46], "O245": [0.45, -2.94, 0.02], "O204": [1.09, 2.73, 1.01], "O250": [1.12, -2.05, -2.15], "Hf145": [-0.34, 3.46, -0.24], "Hf166": [2.89, 1.96, 0.04], "O95": [-2.12, 0.79, 2.71], "O107": [0.63, 0.52, -3.59], "O188": [2.28, -2.48, 1.67], "O68": [1.67, 3.18, -1.35], "O174": [3.41, 1.09, -1.78], "O201": [3.76, -1.64, -0.34], "In24": [1.96, 2.04, -3.18], "O219": [-2.04, -2.01, 3.16], "Hf150": [0.97, -4.16, 1.45], "O220": [-1.6, -0.82, -4.72], "Hf162": [-1.19, -4.32, 3.96], "Hf157": [0.24, 3.75, 4.78], "O61": [1.5, 1.7, -6.03], "In13": [5.25, 2.76, -3.19], "O90": [-4.24, 4.36, -3.8], "O227": [-0.7, -1.75, 7.46], "O181": [1.71, 2.97, 7.36], "In6": [4.17, -3.41, 8.85], "Hf138": [0.35, -2.71, 10.04], "O215": [2.62, -4.56, 9.71], "In42": [-3.42, -2.51, 10.26]}, "end, those over 0.1 Å from the start": {"H252": [-0.16, 0.68, -0.28], "H251": [0.56, -1.56, 1.81], "O197": [0.44, 0.16, -0.85], "Hf141": [1.68, -1.36, 0.04], "O243": [-1.98, -0.95, -0.51], "O183": [2.04, 0.3, 1.14], "O224": [-1.5, 1.71, -0.03], "Hf139": [-0.75, -0.53, -2.42], "O204": [1.08, 2.73, 0.96], "O250": [1.08, -2.02, -2.1], "O59": [0.6, 0.05, 3.42], "Hf134": [1.33, 1.66, 2.65], "Hf145": [-0.34, 3.5, -0.26], "Hf166": [2.87, 1.92, 0.04], "O107": [0.66, 0.47, -3.52], "O188": [2.51, -2.67, 1.66], "O174": [3.41, 1.05, -1.78], "O201": [3.74, -1.69, -0.35], "In24": [2.0, 2.04, -3.23], "Hf161": [1.8, -1.68, 3.48], "O220": [-1.57, -0.84, -4.75], "O193": [0.93, -3.7, 3.47], "O172": [0.17, -1.77, 4.9], "Hf162": [-1.19, -4.2, 3.94], "Hf157": [0.21, 3.87, 4.77], "O61": [1.52, 1.7, -5.9], "In13": [5.29, 2.73, -3.2], "O90": [-4.22, 4.34, -3.82], "O227": [-0.76, -1.69, 7.33], "O181": [1.72, 2.98, 7.41], "O81": [-2.81, -2.92, 8.0], "In6": [4.16, -3.34, 8.88], "Hf138": [0.44, -2.75, 10.04], "O100": [4.26, -1.09, 9.94], "O215": [2.56, -4.46, 9.73], "In42": [-3.4, -2.52, 10.21]}}, "run_times": ["r²SCAN relaxation in our DFT code (250 atoms): 114 s on 16 vCPUs (AMD EPYC).", "r²SCAN single point with a search for lower states in our DFT code, 4 runs (250 to 252 atoms): 163 to 332 s each on 32 vCPUs (AMD EPYC, Intel Xeon).", "sketches of the reaction's routes from a model of springs: 5 s on 2 vCPUs (AMD EPYC).", "searches for saddles and their ends with a learned potential, and not DFT (252 atoms): 19 s on one shared H100.", "r²SCAN single point in our DFT code, 2 runs (252 atoms): 74 to 119 s each on 16 vCPUs (AMD EPYC, Intel Xeon).", "r²SCAN relaxation of a reaction's end in our DFT code, 4 runs (252 atoms): 223 to 295 s each on 16 vCPUs (AMD EPYC, Intel Xeon).", "search of the reaction's routes with the learned potential PET-MAD (252 atoms): 578 s on 16 vCPUs (AMD EPYC).", "r²SCAN elastic band in our DFT code (252 atoms): 1,291 s on 32 vCPUs (AMD EPYC).", "HSE06 relaxation in our DFT code (250 atoms): 29 s on one H200.", "HSE06 single point with a search for lower states in our DFT code, 4 runs (250 to 252 atoms): 55 to 63 s each on one H200.", "HSE06 relaxation of a reaction's end in our DFT code, 2 runs (252 atoms): 28 to 29 s each on one H200.", "HSE06 elastic band in our DFT code (252 atoms): 196 s on one H200.", "HISS single point with a search for lower states in our DFT code, 4 runs (250 to 252 atoms): 73 to 98 s each on one H200.", "RPBE single point with a search for lower states in our DFT code, 4 runs (250 to 252 atoms): 82 to 138 s each on 32 vCPUs (AMD EPYC).", "r²SCAN+rVV10 single point with a search for lower states in our DFT code, 4 runs (250 to 252 atoms): 100 to 221 s each on 32 vCPUs (AMD EPYC, Intel Xeon).", "r²SCAN displacements of hydrogen in our DFT code, 3 runs (252 atoms): 458 to 889 s each on 16 vCPUs (AMD EPYC, Intel Xeon)."]}